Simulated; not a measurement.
{"formula": "Ba2SrFe2O6", "space_group": "I4/mmm", "property": "electric field gradients and quadrupole couplings", "method": {"name": "r²SCAN+U (U = 2.5 eV on Fe)", "program": "dft", "known_error": "In our tests on 74 crystals, none a known magnet or with a U, 83 quadrupole couplings lay typically 10% from the measured ones, but small ones can be far off, and in four salts with nearly degenerate d orbitals Fe's Mössbauer splittings were mostly 1.6 to 3 times too large."}, "notes": ["The gradients are for atoms at rest. Vzz is the tensor's principal value of largest size. A coupling is the size of eQVzz/h, for the isotope's tabulated quadrupole moment Q (Stone, IAEA, INDC(NDS)-0833, 2021). A site's number counts its element's sites in the structure's order.", "The gradients are those of the magnetic state, whose order, uneven filling of the orbitals or slight distortion can give a site a gradient or an asymmetry that the structure's symmetry forbids. Where it makes a site's atoms differ, the largest is given. An NQR line leaves out the hyperfine field of that order, which would split it.", "The remaining notes are on the crystal's structure and ground state.", "In our tests on oxides, the gap in r²SCAN with a U missed measured ones by 0.5 eV on average, and was about as often too wide as too narrow.", "r²SCAN+U can choose the wrong magnetic order, or give one to a crystal that really has none."], "caution": "Some of these results are doubtful; see the notes after them.", "structure": {"cell": {"a": 3.971, "c": 20.779}, "sites": [["Ba", "4e", 0, 0, 0.1789], ["Sr", "2a", 0, 0, 0], ["Fe", "4e", 0, 0, 0.4026], ["O", "4e", 0, 0, 0.3109], ["O", "8g", 0, 0.5, 0.0803]], "relaxed_in": "r²SCAN+U (U = 2.5 eV on Fe)", "starting_structure": "a calculated one from the Open Quantum Materials Database"}, "values": {"sites": {"Ba": {"Vzz_1e21_V_per_m2": -1.8, "asymmetry": 0.0, "isotope": "137Ba", "quadrupole_coupling_size_MHz": 10.3, "highest_NQR_line_MHz": 5.13}, "Sr": {"Vzz_1e21_V_per_m2": -5.19, "asymmetry": 0.0, "isotope": "87Sr", "quadrupole_coupling_size_MHz": 38.3, "highest_NQR_line_MHz": 6.38}, "Fe": {"Vzz_1e21_V_per_m2": 3.11, "asymmetry": 0.0}, "O1": {"Vzz_1e21_V_per_m2": 3.14, "asymmetry": 0.0, "Vzz_axis": "along c (towards a neighbouring Fe)", "isotope": "17O", "quadrupole_coupling_size_MHz": 1.95, "highest_NQR_line_MHz": 0.584}, "O2": {"Vzz_1e21_V_per_m2": 6.36, "asymmetry": 0.85, "Vzz_axis": "at right angles to c (towards a neighbouring Fe)", "isotope": "17O", "quadrupole_coupling_size_MHz": 3.93, "highest_NQR_line_MHz": 1.07}}}, "ground_state": {"method": "r²SCAN+U", "program": "dft", "energy_above_hull_meV_per_atom": 0, "magnetic_order": "antiferromagnetic"}, "notes_on_the_results": {"notes": ["By Löwdin's projections, O1's p orbital along the axis of Vzz holds 1.64 electrons, and the two across it 1.70 each on average; O2's p orbital along the axis of Vzz holds 1.63 electrons, and the two across it 1.73 each on average. These counts move charge from anions to cations, so they compare only between sites with like neighbours, and to about 0.03 electron. In our tests an imbalance of under 0.2 electron followed the gradient poorly.", "Where the asymmetry is near 1, Vzz's sign and axis say little."]}, "run_times": {"this_property": ["r²SCAN+U single point with electric field gradients (22 atoms, 128 k-points, spin-polarised): 48 s on 16 vCPUs (Intel Xeon).", "r²SCAN+U single point (22 atoms, 128 k-points, spin-polarised): 44 s on 16 vCPUs (AMD EPYC).", "Together these used 25 vCPU-minutes."]}}